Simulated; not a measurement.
{"formula": "HfAl3", "space_group": "I4/mmm", "property": "relaxed structure and ground state", "method": {"name": "OFR2", "program": "VASP 6.6.1", "in_general": "The crystal is relaxed with density functional theory in VASP, a plane-wave PAW code, using OFR2, a meta-GGA functional that takes the density's Laplacian in place of the orbitals' kinetic energy, with spin. DFT starts from a learned potential's guess (PET-MAD or PET-OMat) where that lies near the starting structure, and from the starting structure too where the guess goes far. A few collinear magnetic orders are tried wherever a moment survives, and the relaxation keeps the starting symmetry unless such an order lowers it. All this is at 0 K, for perfectly ordered crystals, without zero-point energy, spin–orbit coupling, a Hubbard U or long-range dispersion forces. VASP gives the energies, forces and stresses, and our own optimiser moves the atoms and the cell, with the stress corrected for the finite cutoff. In our tests 14 of 17 magnets with up to four atoms gave a result, for 4 to 38 core-hours each, and most larger ones hadn't after three hours on 16 CPUs. Its stress missed its energy's slope by enough to move the volumes of elemental H, Mn and Fe by 4 to 5%, and its forces on Zr were noisy by up to 0.08 eV/Å. Two elements that it doesn't take here converged in it to energies that seem too low by over 0.1 eV per atom, and a compound could do the same.", "caveats": ["In our tests this functional took one or more elements, which it isn't run on, to energies that seem too low by over 0.1 eV per atom. A compound could do the same."]}, "structure": {"cell": {"a": 3.966, "c": 17.016}, "sites": [["Hf", "4e", 0, 0, 0.1195], ["Al", "4c", 0, 0.5, 0], ["Al", "4d", 0, 0.5, 0.25], ["Al", "4e", 0, 0, 0.3751]], "relaxed_in": "OFR2", "starting_structure": "a calculated one from the Materials Project", "before_relaxation": {"space_group": "I4/mmm", "cell": {"a": 3.97, "c": 17.086}, "sites": [["Hf", "4e", 0, 0, 0.1194], ["Al", "4c", 0, 0.5, 0], ["Al", "4d", 0, 0.5, 0.25], ["Al", "4e", 0, 0, 0.3751]]}}, "values": {"volume_Å3_per_atom": 16.73, "density_g_per_cm3": 6.44, "formation_energy_eV_per_atom": -0.416, "band_gap_eV": 0.0, "magnetic_order": "none"}, "notes_on_the_results": {"notes": ["Relaxed HfAl₃: space group I4/mmm, 8 atoms in the primitive cell, 16.73 Å³ per atom, 6.44 g/cm³", "Neighbours: Hf has 12 Al (4 at 2.81, 4 at 2.84 and 4 at 2.98 Å) [cuboctahedron]. Al1 has 8 Al (4 at 2.80 and 4 at 2.91 Å) and 4 Hf at 2.84 Å [cuboctahedron]. Al2 has 8 Al (4 at 2.80 and 4 at 2.91 Å) and 4 Hf at 2.98 Å [cuboctahedron]. Al3 has 4 Hf at 2.81 Å and 8 Al at 2.91 Å [cuboctahedron]. The shortest Hf–Hf distance is 3.97 Å.", "Formation energy: −0.416 eV per atom, from hcp Hf (space group P6_3/mmc) and fcc Al (space group Fm-3m).", "Magnetism: no moments survive from a start with parallel spins.", "Band gap (OFR2): none, so it is a metal. The density of states at the Fermi level, averaged over about 0.1 eV, is 0.26 per eV per atom."]}, "run_times": {"this_calculation": ["The learned potential PET-MAD, first guess at the structure, which DFT may not use (8 atoms): 7 s on 4 vCPUs (AMD EPYC).", "VASP, OFR2 single point, 2 runs (8 atoms): 2.1 min (75 k-points, spin-polarised, light settings) and 3.0 min (400 k-points) on 4 vCPUs.", "The learned potential PET-OMat, finite-difference Hessian to precondition DFT's relaxation, 2 runs (8 atoms): 8 to 11 s each on 4 vCPUs.", "VASP, OFR2 relaxation, 2 runs (8 atoms, 3 steps): 2.1 min (144 k-points) and 2.4 min (400 k-points) on 16 vCPUs (Intel Xeon).", "VASP, OFR2 single point with band energies (8 atoms, 400 k-points, bands at 87 k-points): 96 s on 16 vCPUs (Intel Xeon).", "Together these used 2.0 vCPU-hours."]}}